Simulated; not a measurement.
{"material": "amorphous Hf₇₂Zr₁₇Ti₁₁ oxide", "family": "amorphous high-κ oxides", "design": {"base": "Hf", "second": "Zr", "second_percent": 17, "third": "Ti", "third_percent": 11, "fourth": null, "fourth_percent": 0, "nitrogen": 0}, "nominal_atomic_percent": {"Hf": 24.0, "O": 66.67, "Ti": 3.67, "Zr": 5.67}, "method": "One cell of this glass, which learned potentials quenched from the melt and DFT then relaxed. One cell's values scatter about the glass's. Springs kept the hot anions from pairing. So fast a quench leaves more disorder than a real glass has, and the composition may really crystallise or unmix. VASP then calculated the cells in r²SCAN+rVV10 at one k-point, without spin. A cell counts as relaxed if no force is over 0.15 eV/Å. A learned potential proposes how the ions follow a strain or a field, and directions in which it slides are pinned. That can leave one cell's modulus a fifth too high. The moduli are Voigt's averages, an upper bound. Neighbours are counted within 1.32 times the cation's usual distance to its three nearest anions, and their means are over the cations. The mean bond length averages each kind of bond's median. The formation energy is from the elements' crystals and molecules, whose runs had their own cutoff and k-meshes, with no correction. The electrons' responses are plain r²SCAN's. The spectrum is of independent electrons on a finer mesh, with the empty bands raised by HSE06's shift. Tauc's line is fitted where α is 30,000 to 200,000 per cm, and no gap is given where it ends well below the cells' lowest transitions. The index is at 633 nm, from ε∞ in a finite field, with that spectrum's dispersion.", "check_against_measurements": {"summary": "Against measurements on dense films and bulk glasses of oxides and oxynitrides, this method's mean error, and its root-mean-square error in a change, were: density 1% low and 5% (45 cases); Young's modulus 18% low and 21% (29 cases); index 1% high and 3% (34 cases); dielectric constant κ 3% low and 37% (76 cases); Tauc gap 13% low and 23% (31 cases, and 1 with no value). Over amorphous materials of all sorts, they were 1% high and 2% for 50 bond lengths, and 1% high and 13% for 53 coordination numbers. No formation energy or thermal conductivity was compared.", "properties": {"density": {"bar": "met", "least_change_taken_as_resolved": "12%"}, "Young's modulus": {"bar": "missed, with an error in a change of 21% (23% among films), against a bar of 11% and 64% for predicting no change", "least_change_taken_as_resolved": "26%"}, "refractive index": {"bar": "missed, with an error in a change of 4.1% among films, against a bar of 3.5% and 19% for predicting no change", "least_change_taken_as_resolved": "7%"}, "dielectric constant κ": {"bar": "missed, with an error in a change of 37% (45% among films), against a bar of 15% and 90% for predicting no change", "least_change_taken_as_resolved": "57%"}, "Tauc gap": {"bar": "missed, with an error in a change of 23%, against a bar of 9% and 39% for predicting no change", "least_change_taken_as_resolved": "26%"}, "mean bond length": {"bar": "missed, with an error in a change of 2.7% among films, against a bar of 2% and 22% for predicting no change", "least_change_taken_as_resolved": "4%"}, "mean coordination number": {"bar": "missed, with an error in a change of 13% (15% among films), against a bar of 10% and 69% for predicting no change", "least_change_taken_as_resolved": "17%"}}}, "atoms_in_the_cell": {"Hf": 24, "O": 66, "Ti": 4, "Zr": 5}, "density_g_per_cm3": 8.479, "youngs_modulus_gpa": 159.678, "mean_coordination": 6.485, "mean_bond_length_angstrom": 2.11, "formation_energy_ev_per_atom": -3.697, "static_dielectric_constant": 21.436, "refractive_index": 2.165, "tauc_gap_ev": 4.332, "bulk_modulus_gpa": 154.656, "shear_modulus_gpa": 60.123, "electronic_dielectric_constant": 4.536, "hse06_gap_between_levels_at_gamma_ev": 4.531, "failures": [], "structure_from_the_learned_potential": {"cubic_cell_side_angstrom": 10.579, "positions_angstrom": {"Hf": [[2.736, 5.291, 7.109], [5.598, 1.584, 1.272], [5.699, 1.459, 6.548], [4.172, 0.068, 3.973], [0.064, 6.732, 8.984], [2.39, 1.571, 6.702], [9.568, 0.702, 0.91], [7.797, 9.706, 5.075], [4.716, 8.883, 6.61], [2.088, 5.031, 1.289], [3.778, 6.666, 4.43], [7.465, 6.552, 9.899], [2.858, 7.867, 10.07], [0.215, 10.096, 8.046], [5.843, 5.097, 6.601], [7.556, 9.862, 8.574], [10.345, 8.171, 1.619], [4.082, 0.229, 9.221], [0.698, 2.971, 9.288], [6.539, 9.059, 1.308], [0.459, 3.204, 3.765], [4.183, 3.402, 3.563], [8.017, 2.419, 3.422], [4.39, 3.896, 9.96]], "O": [[7.372, 1.478, 8.135], [5.945, 0.036, 10.49], [3.445, 5.956, 10.574], [4.326, 4.118, 1.503], [3.86, 1.699, 0.031], [5.539, 5.94, 3.502], [7.123, 5.929, 7.975], [0.693, 8.227, 3.527], [1.274, 7.027, 0.732], [2.921, 9.89, 0.211], [0.137, 1.615, 7.567], [8.86, 7.8, 5.153], [3.838, 8.758, 8.529], [4.643, 8.084, 0.938], [4.186, 1.94, 5.079], [9.337, 2.993, 4.961], [3.345, 10.397, 6.08], [9.352, 10.393, 4.02], [8.837, 7.848, 8.483], [9.93, 2.026, 2.575], [2.09, 0.461, 8.388], [3.097, 6.225, 2.63], [9.307, 10.415, 9.514], [7.387, 5.836, 5.508], [7.702, 1.393, 1.626], [0.264, 5.043, 4.435], [4.408, 4.672, 8.059], [6.818, 8.433, 9.87], [0.175, 4.409, 1.702], [4.141, 8.577, 4.498], [2.118, 6.596, 5.617], [4.622, 6.832, 6.443], [0.682, 9.431, 6.173], [2.08, 6.52, 8.484], [0.125, 4.811, 9.434], [9.393, 6.807, 0.188], [7.026, 8.557, 3.497], [8.635, 9.361, 1.306], [0.917, 8.618, 9.257], [7.51, 1.28, 5.16], [0.518, 10.076, 1.587], [1.866, 3.515, 7.411], [7.016, 6.895, 1.468], [2.338, 3.735, 10.236], [5.562, 10.431, 2.485], [4.01, 4.648, 5.29], [9.413, 2.328, 10.147], [5.777, 10.274, 5.355], [3.777, 1.603, 2.478], [8.186, 4.611, 10.545], [4.159, 1.895, 7.853], [5.785, 5.482, 10.245], [2.261, 3.699, 2.991], [10.131, 6.419, 6.96], [6.139, 2.834, 10.19], [6.96, 8.511, 6.795], [6.454, 3.277, 6.363], [5.609, 10.36, 7.858], [1.03, 1.556, 0.354], [8.855, 10.315, 6.917], [1.266, 1.655, 4.925], [8.135, 4.448, 2.811], [9.415, 6.691, 2.748], [6.028, 2.723, 3.074], [2.376, 10.353, 3.117], [8.759, 3.618, 7.945]], "Ti": [[2.314, 0.621, 1.294], [9.16, 5.17, 1.456], [8.276, 7.027, 6.852], [7.923, 3.049, 9.438]], "Zr": [[8.865, 2.051, 6.686], [0.692, 10.162, 4.31], [7.545, 6.633, 3.634], [5.023, 6.183, 1.441], [0.192, 6.852, 4.964]]}}, "structure_relaxed_by_dft": {"cubic_cell_side_angstrom": 10.545, "positions_angstrom": {"Hf": [[2.733, 5.287, 7.08], [5.586, 1.598, 1.282], [5.678, 1.472, 6.539], [4.16, 0.085, 3.971], [0.061, 6.725, 8.961], [2.377, 1.573, 6.69], [9.53, 0.691, 0.912], [7.746, 9.674, 5.057], [4.696, 8.851, 6.589], [2.07, 4.991, 1.254], [3.769, 6.657, 4.391], [7.426, 6.523, 9.868], [2.858, 7.829, 10.042], [0.2, 10.057, 8.016], [5.835, 5.084, 6.577], [7.513, 9.831, 8.569], [10.313, 8.144, 1.599], [4.068, 0.223, 9.2], [0.664, 2.964, 9.244], [6.501, 9.024, 1.309], [0.464, 3.206, 3.739], [4.184, 3.418, 3.546], [8.004, 2.379, 3.413], [4.362, 3.854, 9.896]], "O": [[7.349, 1.487, 8.128], [5.937, 0.042, 10.45], [3.44, 5.909, 10.52], [4.324, 4.071, 1.475], [3.834, 1.676, 0.059], [5.518, 5.88, 3.488], [7.125, 5.897, 7.945], [0.673, 8.218, 3.504], [1.275, 6.989, 0.719], [2.916, 9.843, 0.217], [0.139, 1.593, 7.544], [8.828, 7.789, 5.134], [3.833, 8.726, 8.502], [4.623, 8.042, 0.941], [4.189, 1.96, 5.082], [9.316, 2.969, 4.935], [3.336, 10.381, 6.064], [9.28, 10.399, 3.992], [8.812, 7.858, 8.446], [9.923, 2.004, 2.555], [2.086, 0.442, 8.359], [3.086, 6.18, 2.604], [9.272, 10.388, 9.49], [7.368, 5.826, 5.48], [7.676, 1.371, 1.624], [0.277, 5.039, 4.433], [4.4, 4.663, 8.02], [6.767, 8.397, 9.831], [0.174, 4.366, 1.722], [4.123, 8.565, 4.487], [2.122, 6.592, 5.593], [4.608, 6.808, 6.413], [0.66, 9.402, 6.132], [2.074, 6.506, 8.461], [0.138, 4.819, 9.478], [9.349, 6.801, 0.176], [6.977, 8.519, 3.486], [8.598, 9.319, 1.302], [0.91, 8.598, 9.249], [7.452, 1.288, 5.147], [0.516, 10.042, 1.59], [1.845, 3.519, 7.383], [6.991, 6.862, 1.453], [2.324, 3.692, 10.185], [5.535, 10.404, 2.474], [3.997, 4.643, 5.277], [9.368, 2.332, 10.149], [5.751, 10.251, 5.345], [3.776, 1.614, 2.496], [8.153, 4.599, 10.501], [4.144, 1.914, 7.867], [5.764, 5.439, 10.193], [2.264, 3.676, 2.965], [10.093, 6.397, 6.947], [6.119, 2.818, 10.159], [6.917, 8.48, 6.771], [6.498, 3.274, 6.401], [5.587, 10.338, 7.829], [1.019, 1.528, 0.309], [8.8, 10.295, 6.892], [1.269, 1.655, 4.907], [8.128, 4.414, 2.795], [9.387, 6.661, 2.721], [6.028, 2.723, 3.076], [2.366, 10.33, 3.102], [8.823, 3.592, 7.943]], "Ti": [[2.312, 0.626, 1.282], [9.141, 5.137, 1.436], [8.252, 7.014, 6.822], [7.896, 3.037, 9.404]], "Zr": [[8.829, 2.045, 6.657], [0.668, 10.161, 4.267], [7.524, 6.598, 3.604], [5.004, 6.127, 1.421], [0.203, 6.856, 4.958]]}}, "run_times": ["melt and quench on the learned potential PET-MAD-S 1.6 (with VASP's single points, to correct its pressure), 6 runs (99 to 102 atoms): 5,157 to 6,714 s each on 4 vCPUs (AMD EPYC).", "r²SCAN+rVV10 relaxation in VASP, 6 runs (99 to 102 atoms): 468 to 1,798 s each on 16 vCPUs (AMD EPYC).", "r²SCAN response to a field in VASP, 4 runs (99 to 102 atoms): 1,265 to 2,575 s each on 16 vCPUs (AMD EPYC, Intel Xeon).", "r²SCAN+rVV10 force constants in VASP, 4 runs (99 to 102 atoms): 853 to 1,504 s each on 16 vCPUs (AMD EPYC).", "r²SCAN+rVV10 elastic constants in VASP, 6 runs (99 to 102 atoms): 1,027 to 1,794 s each on 16 vCPUs (AMD EPYC, Intel Xeon).", "HSE06 levels in VASP, 4 runs (99 to 102 atoms): 214 to 394 s each on 16 vCPUs (AMD EPYC, Intel Xeon).", "r²SCAN optical spectrum in VASP, 4 runs (99 to 102 atoms): 653 to 1,142 s each on 16 vCPUs (AMD EPYC)."]}